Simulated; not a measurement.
{"formula": "CaY2Pt2", "space_group": "P4/mbm", "property": "relaxed structure and formation energy", "method": {"name": "r²SCAN", "program": "our DFT code", "known_error": "On alloys and other crystals with few anions or none in our tests, it missed measured formation enthalpies by 0.05 eV per atom and volumes by 1.5% on average. Its competing phases and elements may have used any of our builds. Put on one zero, their energies agreed within 0.13 meV per atom in nine of ten, but about one magnetic run in fifty ended in another state."}, "notes": ["A learned potential took the relaxation's first steps, and DFT finished it. No distortion of lower symmetry was looked for, except any that an order of spins or orbitals brings, so the crystal may be unstable against one.", "The values with spin–orbit coupling rest on a further run, with no atom moved. All the others leave it out. In our tests on six compounds, our DFT code and VASP differed by 0.01 eV per atom on average in the coupling's effect on the formation energy.", "The hull is built from a list of measured and predicted phases of these elements, in the same method. Most of those were relaxed by a learned potential and then loosely by DFT, which in a few left the potential's cell as it was.", "In our tests the cohesive energies of 22 transition metals missed by 0.4 eV per atom on average, and a compound carries its elements' errors in proportion.", "The states at the Fermi level are averaged over about 0.1 eV.", "The formation energy is relative to fcc Ca, hcp Y (ferromagnetic in r²SCAN, unlike the real metal; the moments lower that metal by about 40 meV per Y atom) and fcc Pt.", "Our list of phases has no other structure of this formula, so none was compared."], "structure": {"cell": {"a": 7.845, "c": 3.878}, "sites": [["Ca", "2a", 0, 0, 0], ["Y", "4h", 0.1558, 0.6558, 0.5], ["Pt", "4g", 0.3622, 0.8622, 0]], "relaxed_in": "r²SCAN", "before_relaxation": {"source": "a calculated one from the Alexandria database", "space_group": "P4/mbm", "cell": {"a": 7.891, "c": 3.88}, "sites": [["Ca", "2a", 0, 0, 0], ["Y", "4h", 0.1566, 0.6566, 0.5], ["Pt", "4g", 0.3627, 0.8627, 0]]}}, "values": {"formation_energy_eV_per_atom": -1.055, "energy_above_hull_meV_per_atom": 40, "cohesive_energy_eV_per_atom": 5.39, "band_gap_eV": 0.0, "states_at_fermi_level_per_eV_per_atom": 0.79, "unenhanced_sommerfeld_coefficient_mJ_per_K2_per_mol_of_atoms": 1.87, "density_g_per_cm3": 8.46, "volume_Å3_per_atom": 23.87, "magnetic_order": "none", "formation_energy_with_spin_orbit_eV_per_atom": -1.03, "band_gap_with_spin_orbit_eV": 0.0, "states_at_fermi_level_with_spin_orbit_per_eV_per_atom": 0.77, "dimensions_of_bonding": 3, "is_polar": false, "nearest_neighbours_Å": {"Y–Pt": 3.0, "Ca–Pt": 3.04}, "neighbours": {"Ca": "4 Pt at 3.04 Å, 8 Y at 3.54 Å and 2 Ca at 3.88 Å", "Y": "6 Pt (2 at 3.00 and 4 at 3.01 Å), 1 Y at 3.46 Å and 4 Ca at 3.54 Å", "Pt": "6 Y (2 at 3.00 and 4 at 3.01 Å), 2 Ca at 3.04 Å and 1 Pt at 3.06 Å"}, "lowest_mixture_of_other_formulas": [{"formula": "YPt", "space_group": "Pnma", "share_of_atoms": 0.4, "formation_energy_eV_per_atom": -1.351, "structure_is_from": "the Materials Project"}, {"formula": "Y5Pt3", "space_group": "P4/ncc", "share_of_atoms": 0.32, "formation_energy_eV_per_atom": -1.088, "structure_is_from": "Alexandria"}, {"formula": "Ca5Pt2", "space_group": "C2/c", "share_of_atoms": 0.28, "formation_energy_eV_per_atom": -0.738, "structure_is_from": "the Materials Project"}], "energy_above_that_mixture_meV_per_atom": 40}, "notes_on_the_results": {"notes": ["No lower state came from starting with parallel or opposed spins."]}, "run_times": {"relaxation_and_ground_state": ["The learned potential PET-MAD, first guess at the structure, which DFT may not use (10 atoms): 10 s on 4 vCPUs (AMD EPYC).", "Our DFT code, r²SCAN single point, 9 runs (10 atoms): from 11 s (192 k-points, light settings) to 48 s (160 k-points, spin-polarised, light settings) on 4 vCPUs, summing to 3.2 min.", "Our DFT code, r²SCAN single point, 3 runs (20 atoms, 96 k-points, spin-polarised, light settings): 15 to 20 s each on 16 vCPUs (AMD EPYC), summing to 55 s.", "Our DFT code, r²SCAN relaxation, 2 runs (10 atoms): 10 s (160 k-points, 6 steps) and 14 s (400 k-points, 4 steps) on 16 vCPUs (AMD EPYC).", "Our DFT code, r²SCAN single point with band energies (10 atoms, 180 k-points, bands at 118 k-points): 9 s on 16 vCPUs (AMD EPYC).", "Our DFT code, r²SCAN single point with density of states (10 atoms, 108 k-points, 864-point k-mesh for the density of states): 33 s on 4 vCPUs (Intel Xeon).", "Our DFT code, r²SCAN+SOC single point with density of states (10 atoms, 108 k-points, 864-point k-mesh for the density of states): 33 s on 16 vCPUs (AMD EPYC).", "Together these used 48 vCPU-minutes."]}}